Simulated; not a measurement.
{"formula": "Mg3Zn7Ga2", "space_group": "R-3m", "property": "electric field gradients and quadrupole couplings", "method": {"name": "r²SCAN", "program": "dft", "known_error": "In our tests on 74 crystals, 83 quadrupole couplings of various elements lay typically 10% from the measured ones, and within 25% four times in five, though small ones can be far off."}, "notes": ["The gradients are for atoms at rest. Vzz is the tensor's principal value of largest size. A coupling is the size of eQVzz/h, for the isotope's tabulated quadrupole moment Q (Stone, IAEA, INDC(NDS)-0833, 2021). A site's number counts its element's sites in the structure's order."], "caution": "Some of these results are doubtful; see the notes after them.", "values": {"sites": {"Mg1": {"Vzz_1e21_V_per_m2": 0.55, "asymmetry": 0.0, "isotope": "25Mg", "quadrupole_coupling_size_MHz": 2.66, "highest_NQR_line_MHz": 0.799}, "Mg2": {"Vzz_1e21_V_per_m2": 0.26, "asymmetry": 0.0, "isotope": "25Mg", "quadrupole_coupling_size_MHz": 1.27, "highest_NQR_line_MHz": 0.382}, "Zn1": {"Vzz_1e21_V_per_m2": -2.36, "asymmetry": 0.0, "isotope": "67Zn", "quadrupole_coupling_size_MHz": 6.96, "highest_NQR_line_MHz": 2.09}, "Zn2": {"Vzz_1e21_V_per_m2": -0.85, "asymmetry": 0.21, "isotope": "67Zn", "quadrupole_coupling_size_MHz": 2.51, "highest_NQR_line_MHz": 0.745}, "Ga": {"Vzz_1e21_V_per_m2": -4.36, "asymmetry": 0.0, "Vzz_axis": "along c", "isotope": "69Ga", "quadrupole_coupling_size_MHz": 18.0, "highest_NQR_line_MHz": 9.01}}}, "structure": {"cell": {"a": 5.217, "c": 25.208}, "sites": [["Mg", "3a", 0, 0, 0], ["Mg", "6c", 0, 0, 0.1416], ["Zn", "3b", 0, 0, 0.5], ["Zn", "18h", 0.1635, 0.8365, 0.247], ["Ga", "6c", 0, 0, 0.3338]], "relaxed_in": "r²SCAN", "starting_structure": "a calculated one from the Alexandria database"}, "ground_state": {"method": "r²SCAN", "program": "dft", "energy_above_hull_meV_per_atom": 72, "magnetic_order": "none"}, "notes_on_the_results": {"notes": ["By Löwdin's projections, Ga's p orbital along the axis of Vzz holds 1.21 electrons, and the two across it 0.97 each on average. These counts move charge from anions to cations, so they compare only between sites with like neighbours, and to about 0.03 electron. In our tests such counts followed large changes of a gradient, but not always those of about 10%.", "At Mg1, Mg2, Zn1 and Zn2, a coarser mesh of k-points may change the gradient by up to a quarter, or by 0.04 × 10²¹ V/m² where it is small."]}, "run_times": {"this_property": ["r²SCAN single point with electric field gradients (12 atoms, 864 k-points): 10 s on 16 vCPUs (AMD EPYC).", "r²SCAN single point with electric field gradients (12 atoms, 500 k-points): 21 s on 4 vCPUs (AMD EPYC).", "r²SCAN single point (12 atoms, 500 k-points): 29 s on 4 vCPUs (AMD EPYC).", "Together these used 6.0 vCPU-minutes."]}}